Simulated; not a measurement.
{"formula": "AuSn", "space_group": "P6_3/mmc", "property": "dilute substitutional solute", "of": {"solute": "Fe"}, "method": {"name": "r²SCAN supercell, relaxed in a fixed cell and corrected for its strain", "program": "dft", "known_error": "In pure non-magnetic metals, plain r²SCAN missed 22 measured heats of solution by 0.13 eV on average and up to 0.5, 32 changes of volume by 0.6 Å³ and up to 3.8, with transition metals' the worst, and 18 bindings with a vacancy by 0.07 eV and up to 0.2, and all three heats at saturation were 0.3 to 0.7 eV too high; no compound was checked."}, "notes": ["One atom of Fe took the place of one of Au or Sn in a supercell of 48 atoms that repeats every 10.4 Å, and the atoms were relaxed in the fixed cell. Each of two unlike sites was calculated.", "No site between the atoms was calculated. Each relaxation kept its starting symmetry, so a lower form with less would have been missed. Zero-point motion and the entropy of vibrations are left out.", "The values leave out spin–orbit coupling."], "structure": {"cell": {"a": 4.355, "c": 5.602}, "sites": [["Au", "2a", 0, 0, 0], ["Sn", "2c", "1/3", "2/3", 0.25]], "relaxed_in": "r²SCAN", "starting_structure": "a measured one from the Crystallography Open Database"}, "values": {"replaces": "Au", "heat_of_solution_from_its_element_eV": 0.57, "chemical_potential_of_the_replaced_atom_for_that_heat_from_its_element_eV": -0.21, "heat_of_solution_at_saturation_eV": 0.57, "change_of_volume_Å3_per_solute_atom": -9.3, "solute_moment_μB": 2.8}, "ground_state": {"method": "r²SCAN", "program": "dft", "energy_above_hull_meV_per_atom": 0, "magnetic_order": "none"}, "notes_on_the_results": {"notes": ["Its heat of solution on Au is 0.57 eV, counted from ferromagnetic bcc Fe (space group Im-3m). That is for the growth of the host that favours the solute most, with a chemical potential, counted from the element at 0 K, of −0.21 eV for Au, in equilibrium with solid Au₂Sn₃ from our own calculations. It would be 1.04 eV on Sn, in the growth that favours each. None of the compounds of Fe that were calculated would form first in that growth, so the heat at saturation is the same. The higher that is, the less dissolves. r²SCAN puts the magnetic metal Fe too low in energy beside many of its compounds, so a heat that is counted from it may be some tenths of an eV too high, above all where the solute loses its moment.", "Relaxing moves the nearest atoms: 2 Au by 0.12 Å inwards on average; 6 Sn by 0.10 Å inwards on average. By the cell's stress and the host's bulk modulus, each atom of Fe would shrink the crystal by 9.3 Å³, or 40% of a mean atom's volume. For the fixed cell's strain, 0.01 eV has been taken off its energy there. The Fe has a moment of 2.81 μB. A real solute's may fluctuate or be screened, which this calculation can't show, and its size and heat depend on it."]}, "run_times": {"this_property": ["Choice of a supercell: 3 s on 16 vCPUs (Intel Xeon).", "r²SCAN single point, 3 runs (4 atoms, 1,536 k-points): 12 to 15 s each on 4 vCPUs (AMD EPYC), summing to 41 s.", "r²SCAN single point, 4 runs (48 atoms, spin-polarised): from 47 s (3×3×3 k-mesh) to 3.4 min (128 k-points) on 16 vCPUs (AMD EPYC), summing to 7.6 min.", "r²SCAN relaxation in a fixed cell, 6 runs (48 atoms, 3×3×3 k-mesh): from 28 s (4 steps) to 2.2 min (spin-polarised, 4 steps) on 16 vCPUs (AMD EPYC), summing to 6.8 min.", "Together these used 3.9 vCPU-hours.", "Its runs, timed or not, include those on the perfect crystal, but not any shared ones behind its elements' energies and its competing phases."]}}